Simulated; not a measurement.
{"formula": "CaYPd2", "space_group": "Fm-3m", "property": "relaxed structure and formation energy", "method": {"name": "r²SCAN", "program": "dft", "known_error": "On alloys and other crystals with few anions or none in our tests, it missed measured formation enthalpies by 0.05 eV per atom and volumes by 1.5% on average. Its competing phases and elements may have used any of our builds. Put on one zero, their energies agreed within 0.13 meV per atom in nine of ten, but about one magnetic run in fifty ended in another state."}, "notes": ["A learned potential took the relaxation's first steps, and DFT finished it. No distortion of lower symmetry was looked for, except any that an order of spins or orbitals brings, so the crystal may be unstable against one.", "The hull is built from a list of measured and predicted phases of these elements, in the same method. Most of those were relaxed by a learned potential and then loosely by DFT, which in a few left the potential's cell as it was.", "In our tests the cohesive energies of 22 transition metals missed by 0.4 eV per atom on average, and a compound carries its elements' errors in proportion.", "The states at the Fermi level are averaged over about 0.1 eV.", "The formation energy is relative to fcc Ca, hcp Y (ferromagnetic in r²SCAN, unlike the real metal; the moments lower that metal by about 40 meV per Y atom) and fcc Pd (ferromagnetic in r²SCAN, unlike the real metal; the moments lower that metal by about 10 meV per Pd atom).", "The relaxed crystal is itself among the listed phases, one from the Materials Project."], "values": {"formation_energy_eV_per_atom": -0.781, "energy_above_hull_meV_per_atom": 24, "cohesive_energy_eV_per_atom": 4.38, "band_gap_eV": 0.0, "states_at_fermi_level_per_eV_per_atom": 0.49, "unenhanced_sommerfeld_coefficient_mJ_per_K2_per_mol_of_atoms": 1.16, "density_g_per_cm3": 6.67, "volume_Å3_per_atom": 21.28, "magnetic_order": "none", "dimensions_of_bonding": 3, "is_polar": false, "nearest_neighbours_Å": {"Ca–Pd": 3.02, "Y–Pd": 3.02}, "neighbours": {"Ca": "8 Pd at 3.02 Å and 6 Y at 3.49 Å", "Y": "8 Pd at 3.02 Å and 6 Ca at 3.49 Å", "Pd": "4 Ca at 3.02 Å, 4 Y at 3.02 Å and 6 Pd at 3.49 Å"}, "lowest_mixture_of_other_formulas": [{"formula": "Y3Pd4", "space_group": "R-3", "share_of_atoms": 0.583, "formation_energy_eV_per_atom": -0.933, "structure_is_from": "the Materials Project"}, {"formula": "Ca3Pd2", "space_group": "R-3", "share_of_atoms": 0.417, "formation_energy_eV_per_atom": -0.621, "structure_is_from": "the Materials Project"}], "energy_above_that_mixture_meV_per_atom": 23}, "structure": {"cell": {"a": 6.983}, "sites": [["Ca", "4a", 0, 0, 0], ["Y", "4b", 0.5, 0.5, 0.5], ["Pd", "8c", 0.25, 0.25, 0.25]], "relaxed_in": "r²SCAN", "before_relaxation": {"source": "a calculated one from the Materials Project", "space_group": "Fm-3m", "cell": {"a": 7.041}, "sites": [["Ca", "4a", 0, 0, 0], ["Y", "4b", 0.5, 0.5, 0.5], ["Pd", "8c", 0.25, 0.25, 0.25]]}}, "notes_on_the_results": {"notes": ["The crystal lies 24 meV per atom above another structure of this formula, one from Alexandria in space group P4/mmm. That structure has a formation energy of −0.805 eV per atom and 21.7 Å³ per atom, and is listed with 4 atoms in its primitive cell. On its own mesh of k-points, that structure's gap is zero in r²SCAN.", "No lower state came from starting with parallel or opposed spins."]}, "run_times": {"relaxation_and_ground_state": ["The learned potential PET-MAD, first guess at the structure, which DFT may not use (4 atoms): 28 s on 4 vCPUs (Intel Xeon).", "r²SCAN single point, 9 runs: from 3 s (4 atoms, 7×7×7 k-mesh, light settings) to 25 s (8 atoms, 256 k-points, spin-polarised, light settings) on 4 vCPUs, summing to 84 s.", "r²SCAN relaxation, 2 runs (4 atoms): 7 s (432 k-points, 4 steps) and 10 s (14×14×14 k-mesh, 5 steps) on 4 vCPUs.", "r²SCAN single point with band energies (4 atoms, 8×8×8 k-mesh, bands at 96 k-points): 12 s on 4 vCPUs (Intel Xeon).", "Together these used 9.4 vCPU-minutes."]}}